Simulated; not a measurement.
{"formula": "Ca2AcPaSe6", "space_group": "R3", "property": "Bader charges", "method": {"name": "r²SCAN+rVV10, with Bader's analysis of the density", "program": "our DFT code", "known_error": "In our tests on over 100 crystals, our DFT code's and VASP's mean charges of an element differed by 0.01 e in the median, and by about 0.3 e at most, in perchlorates, where our DFT code's match a calculation with all the electrons."}, "notes": ["A Bader charge is not an oxidation state: in a salt it's usually smaller, and in an alloy it also counts how the atoms share the space.", "Our own script averages the atoms' charges, and gives any maximum of the density on a bond between two like atoms of a non-metal or metalloid to those atoms.", "The values leave out spin–orbit coupling.", "The remaining notes are on the crystal's structure and ground state.", "Few compounds of Pa have been made, so a missing competing phase is likelier than usual.", "The gap in r²SCAN+rVV10 is typically 20 to 30% too narrow, by our tests.", "With spin–orbit coupling a gap in r²SCAN+rVV10 is usually too narrow, so it needn't be nearer the real one than the gap without."], "values": {"mean_charges_e": {"Ca": 1.51, "Ac": 2.04, "Pa": 2.22, "Se": -1.21}, "mean_basin_volumes_Å3": {"Ca": 14.2, "Ac": 26.7, "Pa": 20.3, "Se": 38.9}}, "structure": {"cell": {"a": 7.382, "c": 19.663}, "sites": [["Ca", "3a", 0, 0, 0], ["Ca", "3a", 0, 0, 0.4882], ["Ac", "3a", 0, 0, 0.2021], ["Pa", "3a", 0, 0, 0.688], ["Se", "9b", 0.0254, 0.7254, 0.5964], ["Se", "9b", 0.0306, 0.3363, 0.761]], "relaxed_in": "r²SCAN+rVV10", "starting_structure": "a calculated one from the Alexandria database"}, "ground_state": {"method": "r²SCAN+rVV10", "program": "our DFT code", "energy_above_hull_meV_per_atom": 97, "magnetic_order": "none"}, "run_times": {"this_property": ["Our DFT code, r²SCAN+rVV10 single point with Bader charges (10 atoms, 5×5×5 k-mesh): 1.8 min on 4 vCPUs (Intel Xeon)."]}}